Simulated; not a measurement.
{"material": "amorphous Sb₅₀Ga₁₃Si₇S₃₀", "nominal_atomic_percent": {"Ga": 13.0, "S": 30.0, "Sb": 50.0, "Si": 7.0}, "how_its_cells_were_made": "A learned potential (a NEP) cooled 6 melts of about 100 atoms (starting temperature 1200 K) at 0.7 K/ps, under 0.3 GPa, and another, PET-MAD, annealed them. VASP, in r²SCAN+rVV10 without spin, then relaxed each glass's atoms and volume at 0 K. The melts were cooled under a load, which was chosen to bring six trial glasses near their measured densities. So fast a quench leaves more disorder than a real glass has, and the composition may really crystallise or unmix.", "caution": "Some of these results are doubtful; see the notes after them.", "cell": "Number 3 of 6. One cell's values scatter about the glass's.", "atoms_in_the_cell": {"Ga": 13, "S": 29, "Sb": 49, "Si": 7}, "structure": {"method": "A learned potential's quench, last relaxed in r²SCAN+rVV10 by our DFT code.", "cubic_cell_side_angstrom": 14.035, "positions_angstrom": {"Ga": [[11.75, 3.88, 3.59], [0.69, 0.4, 0.91], [3.95, 7.99, 0.59], [10.17, 2.03, 11.27], [12.37, 4.55, 11.06], [12.42, 2.45, 6.61], [0.77, 6.01, 4.13], [2.08, 0.27, 12.12], [3.56, 6.68, 11.57], [1.0, 4.33, 7.56], [6.3, 3.99, 4.98], [1.14, 2.61, 4.23], [1.81, 8.97, 3.55]], "S": [[0.19, 3.63, 9.81], [1.05, 0.27, 10.07], [6.68, 2.07, 8.94], [1.52, 12.75, 13.72], [9.05, 0.04, 10.83], [3.29, 11.58, 9.55], [1.03, 12.32, 6.85], [4.35, 0.2, 11.71], [12.47, 0.4, 1.31], [12.37, 1.5, 11.8], [3.3, 3.11, 4.23], [3.79, 0.43, 8.12], [11.65, 1.62, 4.44], [3.88, 8.29, 2.87], [2.12, 6.98, 13.51], [0.12, 7.72, 2.74], [12.09, 1.06, 8.4], [1.86, 8.96, 5.85], [14.01, 4.1, 2.97], [8.26, 3.58, 6.21], [1.73, 11.25, 3.42], [12.31, 12.55, 4.51], [0.68, 2.26, 6.44], [4.09, 11.64, 6.08], [8.72, 0.18, 7.27], [5.87, 1.4, 5.43], [0.99, 0.48, 3.32], [1.42, 2.06, 13.51], [6.45, 12.57, 9.42]], "Sb": [[9.67, 10.31, 2.38], [9.72, 13.19, 0.44], [6.34, 6.17, 0.59], [6.74, 9.85, 4.58], [10.01, 7.44, 2.87], [0.77, 9.11, 13.74], [6.62, 13.17, 4.35], [9.35, 11.13, 5.21], [9.13, 2.13, 13.73], [12.84, 11.95, 11.26], [7.47, 7.08, 4.15], [4.76, 5.99, 5.94], [5.41, 8.39, 9.04], [12.37, 7.44, 13.76], [9.05, 9.84, 10.22], [8.4, 0.67, 2.6], [11.29, 4.81, 6.08], [12.55, 9.68, 7.9], [6.85, 5.98, 8.5], [9.32, 9.68, 13.1], [10.76, 7.8, 9.22], [10.16, 4.06, 9.62], [6.84, 3.81, 2.36], [3.53, 4.69, 8.21], [12.91, 7.32, 11.0], [13.65, 6.31, 6.52], [7.54, 9.85, 7.32], [4.48, 2.23, 2.02], [12.55, 10.48, 3.13], [4.73, 12.84, 2.19], [4.2, 10.21, 13.2], [2.94, 3.95, 0.33], [11.33, 9.04, 5.37], [3.36, 5.65, 3.45], [6.74, 4.21, 12.51], [13.14, 4.67, 13.65], [8.76, 7.31, 6.78], [0.54, 9.64, 10.88], [5.78, 8.21, 11.91], [10.73, 4.03, 1.0], [6.46, 0.48, 0.53], [8.46, 5.97, 10.92], [10.92, 11.75, 9.11], [7.44, 12.04, 13.11], [4.01, 4.05, 11.64], [6.24, 10.56, 1.19], [11.74, 11.0, 13.68], [2.7, 7.31, 9.11], [9.26, 6.72, 0.16]], "Si": [[4.49, 13.35, 9.81], [7.39, 1.81, 6.9], [12.84, 0.19, 3.37], [2.99, 12.56, 7.66], [7.75, 0.24, 9.2], [2.11, 11.02, 5.5], [13.45, 1.6, 9.96]]}}, "density": {"method": "The volume that VASP's r²SCAN+rVV10 gave after the learned potential's quench.", "known_error": "It was about 4% under the measured density in 32 chalcogenide glasses and films.", "g_per_cm3": 4.8}, "thermal_conductivity": {"method": "Calculated by the harmonic theory of Allen and Feldman, in r²SCAN+rVV10 without spin, by our plane-wave PAW DFT code. That relaxed the cell's atoms again at its volume, to 0.003 eV/Å, and found its force constants by perturbation theory, at 420 eV and Γ. They were interpolated to 4×4×4 wavevectors. The long-ranged forces of the Born charges are left out in this cell, and the levels there are smeared by 0.05 eV. A mode's diffusivity sums its couplings to the others by the heat flux, and we gave that sum's delta function a Gaussian's standard deviation of 0.48 meV, which is four spacings of the lower half of the modes. The modes have Bose–Einstein statistics, and the structure is frozen at every temperature. Anharmonicity, the long free paths of sound waves, any electrons' heat and a film's interfaces are left out.", "known_error": "It usually reads low, and it failed its check on changes. For about 35 chalcogenide glasses and films at room temperature, it gave a median of about 0.75 of the measured value, and 0.6 to 1.15 for eight in ten. Most bulk selenides read about 0.7, as did Ge₂Sb₂Te₅, the best-measured film, while one laboratory's films and two Te-rich glasses mostly read high. It followed the changes among bulk Ge–Ga–Se glasses, but among like tellurides it did worse than assuming none. Other temperatures are unchecked, and many such glasses soften or crystallise below 600 K.", "at_300_k_w_per_m_k": 0.175, "along_x_y_and_z_at_300_k_w_per_m_k": [0.152, 0.164, 0.208], "by_temperature_w_per_m_k": {"100 K": 0.156, "150 K": 0.167, "200 K": 0.171, "250 K": 0.173, "300 K": 0.175, "400 K": 0.176, "500 K": 0.177, "600 K": 0.177}, "notes_on_the_results": {"cautions": ["Its response to a field was very uneven, or off by over 10% by the program's estimate, so it was run again without the field."]}}, "notes_on_the_results": {"caution": ["Some or all of this glass's cells have partly unmixed, into domains about as wide as a cell. So the values can depend on the cell's size, and needn't be a uniform glass's."]}, "run_times": ["r²SCAN+rVV10 relaxation, perturbation theory with a field and Allen–Feldman sums in our DFT code (98 atoms): 2,475 s on 16 vCPUs (AMD EPYC).", "r²SCAN+rVV10 relaxation, perturbation theory and Allen–Feldman sums in our DFT code (98 atoms): 2,613 s on 16 vCPUs (AMD EPYC)."]}